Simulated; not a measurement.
{"material": "amorphous Y₀.₇Hf₀.₃O₁.₄₁N₀.₁₆ on 4H-SiC", "family": "amorphous insulators on GaN and silicon carbide", "design": {"channel": "4H-SiC", "host": "Y", "guest": "Hf", "share": 0.3, "nitrogen": 0.1}, "what": "one cell of amorphous Y₀.₇Hf₀.₃O₁.₄₁N₀.₁₆", "formula": "Hf12Y28N6O57", "method": "Quenched from the melt with the learned potential PET-MAD, which also gave the vibrations, and relaxed with its cell in r²SCAN (our DFT code). The gap with vibrations is from one snapshot, so its difference from the gap at rest is noisy. A gap is at Γ. It passes over one filled level for every 20 anions, and up to as many empty ones that are spread over fewer than ten atoms. The optical permittivity is from r²SCAN in VASP.", "check_against_measurements": {"summary": "Barriers for holes were compared with 18 photoemission values from three groups, mostly of simple oxides on GaN. A change of insulator within one group's values was 0.63 eV off, against 1.03 eV for predicting no change, but among the metal oxides alone it was hardly better than predicting no change. Barriers for electrons failed the same check (1.6 eV off, no better than no change), and oxynitrides, the interface's own dipole and the other properties are unchecked.", "properties": {"barrier for holes": {"bar": "missed, with an error in a change of 0.63 eV, where 0.5 was allowed and predicting no change gives 1.03", "least_change_taken_as_resolved": "0.65 eV"}}, "failed": {"barrier for electrons": "an error in a change of 1.63 eV, against a bar of 0.50 and 1.60 for predicting no change"}}, "known_limit": "Against 12 measured cases on GaN and SiC, ten of this method's conduction edges were within about 0.8 eV, as often high as low. MgO's was about 3 eV too low, and that of an oxide of Al and Ti 1.5 eV too high. So a change in the barrier for electrons between insulators was no better than predicting none.", "caveats": ["By our own rule, a cell is partly crystallised if its cations' strongest Bragg peak is over half a perfect crystal's. Glassy ones have 0.15 to 0.4 of it, and some lie between.", "The hybrid's gaps of these glasses can miss those of real films by about 2 eV either way. Silica's is 9.9 eV against a measured 8.9 (Afanas'ev and Stesmans, 2000), and MgO's barriers on GaN are 2.3 eV for holes and 0.1 for electrons, against a measured 1.2 and 2.8 (Supardan and colleagues, 2019)."], "quench_ps": 13.8, "partly_crystallised": false, "density_g_cm3": 6.29, "optical_permittivity_zz": 4.137, "gap_ev": {"r2scan": 3.707, "hse06": 4.545, "dielectric_dependent_pbe0": 5.209, "dielectric_dependent_pbe0_with_vibrations": 5.091}, "cations": {"Hf": {"anions_around": 5.833, "median_bond_angstrom": 2.086}, "Y": {"anions_around": 6.357, "median_bond_angstrom": 2.304}}, "largest_force_left_ev_angstrom": 0.053, "structure_from_learned_potential": {"lattice_angstrom": [[11.429, 0.0, 0.0], [0.0, 11.429, 0.0], [0.0, 0.0, 11.429]], "sites_fractional": [["O", 0.1841, 0.8948, 0.415], ["Hf", 0.2548, 0.2095, 0.4459], ["Y", 0.6941, 0.2187, 0.4553], ["Hf", 0.1495, 0.8218, 0.0783], ["O", 0.4817, 0.6386, 0.9876], ["O", 0.0379, 0.1382, 0.6924], ["O", 0.9904, 0.872, 0.1849], ["Hf", 0.0567, 0.8121, 0.3391], ["Hf", 0.08, 0.6644, 0.6228], ["Y", 0.1388, 0.5356, 0.3245], ["O", 0.1342, 0.284, 0.9726], ["O", 0.0209, 0.7655, 0.9705], ["Y", 0.3283, 0.9027, 0.6383], ["Y", 0.6836, 0.2793, 0.8565], ["O", 0.4748, 0.5048, 0.5058], ["O", 0.6323, 0.2779, 0.6259], ["O", 0.1806, 0.9371, 0.94], ["O", 0.3339, 0.0777, 0.7997], ["Y", 0.2959, 0.4764, 0.628], ["O", 0.9559, 0.4949, 0.3089], ["Y", 0.6021, 0.8836, 0.7873], ["Hf", 0.8649, 0.0883, 0.7935], ["O", 0.7294, 0.7091, 0.8851], ["O", 0.1922, 0.6106, 0.7547], ["N", 0.6158, 0.3681, 0.0358], ["Y", 0.2231, 0.2896, 0.1615], ["O", 0.4333, 0.8185, 0.4979], ["Y", 0.836, 0.587, 0.7712], ["O", 0.2473, 0.7073, 0.9907], ["Y", 0.8385, 0.5312, 0.4585], ["N", 0.1806, 0.7201, 0.2369], ["O", 0.6947, 0.8231, 0.3901], ["Y", 0.5711, 0.6766, 0.5068], ["N", 0.3986, 0.8295, 0.8135], ["O", 0.5198, 0.1275, 0.4688], ["O", 0.9046, 0.9659, 0.6747], ["O", 0.3265, 0.1587, 0.2919], ["Y", 0.3468, 0.815, 0.3197], ["O", 0.817, 0.935, 0.9088], ["O", 0.3603, 0.1641, 0.0508], ["N", 0.7817, 0.1739, 0.0039], ["Y", 0.9702, 0.2835, 0.3256], ["Y", 0.5789, 0.4512, 0.6693], ["O", 0.6781, 0.0773, 0.8132], ["Y", 0.0306, 0.8793, 0.8188], ["O", 0.0755, 0.198, 0.4719], ["Hf", 0.5672, 0.9593, 0.479], ["O", 0.8593, 0.3398, 0.4829], ["O", 0.8169, 0.1666, 0.2872], ["Hf", 0.9396, 0.5051, 0.119], ["O", 0.7173, 0.5798, 0.6052], ["N", 0.458, 0.6582, 0.2647], ["Y", 0.4653, 0.1742, 0.6574], ["O", 0.3248, 0.9251, 0.1277], ["O", 0.4941, 0.9445, 0.3062], ["O", 0.9462, 0.9335, 0.4217], ["O", 0.8558, 0.2621, 0.7637], ["O", 0.598, 0.1154, 0.1499], ["O", 0.9351, 0.5157, 0.9392], ["Y", 0.1692, 0.1764, 0.8196], ["O", 0.0688, 0.1827, 0.1982], ["O", 0.5048, 0.9866, 0.6483], ["O", 0.9704, 0.5179, 0.633], ["O", 0.6942, 0.4691, 0.8215], ["O", 0.1384, 0.8453, 0.6577], ["Y", 0.8098, 0.9803, 0.2984], ["Y", 0.6392, 0.7285, 0.2373], ["Y", 0.6505, 0.5573, 0.9848], ["Y", 0.4317, 0.3357, 0.9848], ["O", 0.6541, 0.8206, 0.6168], ["O", 0.1928, 0.5842, 0.5096], ["Hf", 0.7039, 0.2663, 0.1504], ["Y", 0.8443, 0.7849, 0.026], ["O", 0.7282, 0.8963, 0.1367], ["Hf", 0.6906, 0.0242, 0.0098], ["O", 0.7826, 0.6264, 0.1244], ["Hf", 0.3564, 0.9613, 0.9285], ["O", 0.3168, 0.4843, 0.9375], ["O", 0.2633, 0.072, 0.5602], ["Hf", 0.4289, 0.0643, 0.1868], ["Y", 0.9729, 0.1994, 0.0424], ["O", 0.1555, 0.3577, 0.7357], ["Y", 0.3322, 0.5906, 0.119], ["N", 0.1162, 0.4839, 0.1244], ["O", 0.3822, 0.4117, 0.1743], ["O", 0.1871, 0.3535, 0.349], ["O", 0.4899, 0.3073, 0.8051], ["O", 0.8755, 0.347, 0.1438], ["O", 0.0044, 0.0737, 0.9001], ["Y", 0.9882, 0.3152, 0.6324], ["O", 0.7324, 0.0269, 0.4755], ["O", 0.6742, 0.5818, 0.3631], ["O", 0.5304, 0.9661, 0.9673], ["Y", 0.831, 0.8391, 0.5553], ["Y", 0.5088, 0.4663, 0.3212], ["Hf", 0.3614, 0.6581, 0.8569], ["O", 0.936, 0.7388, 0.7063], ["O", 0.6366, 0.3266, 0.3058], ["O", 0.3433, 0.3016, 0.561], ["Y", 0.1292, 0.472, 0.906], ["O", 0.436, 0.5724, 0.7232], ["O", 0.9767, 0.6998, 0.4592], ["Y", 0.0713, 0.0166, 0.5472]]}, "structure_after_r2scan": {"lattice_angstrom": [[11.329, -0.018, -0.408], [-0.018, 11.575, 0.139], [-0.408, 0.139, 11.346]], "sites_fractional": [["O", 0.1958, 0.8792, 0.4229], ["Hf", 0.2888, 0.216, 0.4458], ["Y", 0.7037, 0.2225, 0.4663], ["Hf", 0.1424, 0.8454, 0.0822], ["O", 0.4804, 0.5997, 0.9768], ["O", 0.0801, 0.0953, 0.7141], ["O", 0.9897, 0.8846, 0.1823], ["Hf", 0.0569, 0.8119, 0.3399], ["Hf", 0.0742, 0.6707, 0.6227], ["Y", 0.1499, 0.5366, 0.3235], ["O", 0.1123, 0.278, 0.9681], ["O", 0.0217, 0.7877, 0.9583], ["Y", 0.346, 0.8895, 0.6228], ["Y", 0.6866, 0.2959, 0.8649], ["O", 0.481, 0.5084, 0.478], ["O", 0.6473, 0.2682, 0.6434], ["O", 0.1829, 0.9708, 0.93], ["O", 0.3516, 0.0419, 0.789], ["Y", 0.2673, 0.4565, 0.63], ["O", 0.9663, 0.4883, 0.312], ["Y", 0.6163, 0.8401, 0.7775], ["Hf", 0.8139, 0.0713, 0.8239], ["O", 0.7348, 0.7109, 0.8815], ["O", 0.1844, 0.6033, 0.7568], ["N", 0.6285, 0.3805, 0.0428], ["Y", 0.2199, 0.3043, 0.1551], ["O", 0.4503, 0.8182, 0.4854], ["Y", 0.8147, 0.6027, 0.7451], ["O", 0.2741, 0.7556, 0.9842], ["Y", 0.8489, 0.5175, 0.4604], ["N", 0.1735, 0.7263, 0.2282], ["O", 0.6889, 0.831, 0.3925], ["Y", 0.5844, 0.6714, 0.4887], ["N", 0.4188, 0.8013, 0.7967], ["O", 0.5201, 0.1388, 0.4728], ["O", 0.8616, 0.9767, 0.6948], ["O", 0.3344, 0.1788, 0.282], ["Y", 0.3489, 0.8211, 0.3086], ["O", 0.733, 0.9294, 0.9106], ["O", 0.3409, 0.1993, 0.0352], ["N", 0.768, 0.1637, 0.021], ["Y", 0.9869, 0.2849, 0.3338], ["Y", 0.5585, 0.4337, 0.6499], ["O", 0.6294, 0.105, 0.8348], ["Y", 0.0353, 0.9061, 0.8005], ["O", 0.1047, 0.201, 0.4865], ["Hf", 0.5629, 0.9731, 0.4608], ["O", 0.8805, 0.325, 0.4966], ["O", 0.8255, 0.1739, 0.2989], ["Hf", 0.9376, 0.5058, 0.1167], ["O", 0.7112, 0.538, 0.5846], ["N", 0.4645, 0.6735, 0.2477], ["Y", 0.4885, 0.1527, 0.6804], ["O", 0.2817, 0.9457, 0.1517], ["O", 0.4807, 0.9642, 0.2963], ["O", 0.9595, 0.941, 0.4226], ["O", 0.8689, 0.2351, 0.7957], ["O", 0.5828, 0.1347, 0.1579], ["O", 0.9152, 0.5128, 0.9367], ["Y", 0.213, 0.1613, 0.8532], ["O", 0.0736, 0.188, 0.2036], ["O", 0.5363, 0.9666, 0.6386], ["O", 0.9657, 0.5292, 0.6412], ["O", 0.6795, 0.48, 0.811], ["O", 0.1512, 0.8473, 0.6562], ["Y", 0.8142, 0.9935, 0.2953], ["Y", 0.6496, 0.7378, 0.2292], ["Y", 0.6669, 0.5615, 0.9796], ["Y", 0.4369, 0.3689, 0.9846], ["O", 0.6917, 0.7583, 0.6349], ["O", 0.1812, 0.5862, 0.5108], ["Hf", 0.7104, 0.2691, 0.1603], ["Y", 0.8483, 0.81, 0.0204], ["O", 0.722, 0.9072, 0.1398], ["Hf", 0.6469, 0.0353, 0.0212], ["O", 0.8028, 0.6449, 0.1209], ["Hf", 0.3501, 0.9117, 0.9145], ["O", 0.2872, 0.4933, 0.9406], ["O", 0.2979, 0.0642, 0.5407], ["Hf", 0.4081, 0.0765, 0.1677], ["Y", 0.9659, 0.186, 0.0426], ["O", 0.1551, 0.342, 0.7399], ["Y", 0.3191, 0.6032, 0.1102], ["N", 0.1155, 0.4914, 0.1197], ["O", 0.3805, 0.4272, 0.1698], ["O", 0.2011, 0.3584, 0.3565], ["O", 0.4858, 0.306, 0.8132], ["O", 0.8833, 0.344, 0.1424], ["O", 0.9505, 0.0248, 0.9324], ["Y", 0.9953, 0.2678, 0.6547], ["O", 0.7333, 0.03, 0.4678], ["O", 0.6902, 0.591, 0.3482], ["O", 0.4765, 0.974, 0.0219], ["Y", 0.8322, 0.8535, 0.5515], ["Y", 0.5247, 0.4756, 0.3012], ["Hf", 0.3547, 0.6382, 0.8426], ["O", 0.9403, 0.7541, 0.6978], ["O", 0.6546, 0.3365, 0.316], ["O", 0.3694, 0.3044, 0.5763], ["Y", 0.1013, 0.4616, 0.8955], ["O", 0.4158, 0.5467, 0.7163], ["O", 0.9692, 0.707, 0.454], ["Y", 0.109, 0.0182, 0.5375]]}, "run_times": ["r²SCAN and HSE06 on the channel's crystal in our DFT code (8 atoms): 8 s on 16 vCPUs (Intel Xeon).", "melt, quench and vibrations of the glass with PET-MAD, 6 runs (103 atoms): 1,022 to 2,383 s each on 4 vCPUs (AMD EPYC, Intel Xeon).", "r²SCAN relaxation of the glass in our DFT code, 6 runs (103 atoms): 270 to 509 s each on 16 vCPUs (AMD EPYC, Intel Xeon).", "levels of the glass in our DFT code, once with HSE06 and twice with dielectric-dependent PBE0, 6 runs (103 atoms): 287 to 366 s each on 16 vCPUs (AMD EPYC).", "melt and quench of the insulator on the channel with PET-MAD, 10 runs (272 atoms): 714 to 2,335 s each on 16 vCPUs (AMD EPYC, Intel Xeon).", "r²SCAN relaxation of the stack in our DFT code, 10 runs (368 atoms): 187 to 953 s each on 16 vCPUs (AMD EPYC, Intel Xeon)."]}